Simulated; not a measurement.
{"formula": "Te3Se", "space_group": "Cmmm", "property": "plasma frequency and Fermi velocity", "method": {"name": "r²SCAN+rVV10", "program": "The DFT code and BoltzTraP2 26.3.1", "known_error": "In our tests on 28 metals, its plasma frequencies missed the measured ones by 13% in the median and were mostly too high, most of all in the magnets Fe and FeSn, at 1.7 and 2.6 times the measured."}, "notes": ["BoltzTraP2 interpolated the bands from 1936 irreducible k-points. The sums over the Fermi surface are at 300 K, without spin–orbit coupling. The plasma frequency is Drude's, unscreened. All electrons are taken to have one mean free path λ, which isn't calculated. Correlations that make electrons heavier are left out."], "values": {"plasma_frequency_eV": 10.11, "rms_fermi_velocity_1e5_m_per_s": 14.4, "resistivity_times_mean_free_path_1e-16_ohm_m2": 7.05, "lowest_plasma_frequency_eV": 9.96, "highest_plasma_frequency_eV": 10.33, "resistivity_times_mean_free_path_along_best_axis_1e-16_ohm_m2": 6.87, "resistivity_times_mean_free_path_along_worst_axis_1e-16_ohm_m2": 7.16}, "structure": {"cell": {"a": 6.132, "b": 8.737, "c": 4.372}, "sites": [["Te", "2a", 0, 0, 0], ["Te", "4j", 0, 0.2553, 0.5], ["Se", "2b", 0.5, 0, 0]], "relaxed_in": "r²SCAN+rVV10", "starting_structure": "a calculated one from the Alexandria database"}, "ground_state": {"method": "r²SCAN+rVV10", "program": "dft", "energy_above_hull_meV_per_atom": 107, "magnetic_order": "none"}, "notes_on_the_results": {"notes": ["The plasma frequency is 10.33 eV along a, 10.03 along b and 9.96 along c, with a root mean square of 10.11. On their own k-mesh, these sums have 0.55 states per eV and atom at the Fermi level.", "The resistivity times λ is 6.87 × 10⁻¹⁶ Ω m² along a, 7.12 along b and 7.16 along c, with a harmonic mean of 7.05."]}, "run_times": {"this_property": ["r²SCAN+rVV10 single point with band energies (4 atoms, 420 k-points, bands at 115 k-points): 11 s on 4 vCPUs (AMD EPYC).", "r²SCAN+rVV10 single point with band energies, 6 runs (4 atoms, 420 k-points): from 5 s (bands at 283 k-points) to 18 s (bands at 1,936 k-points) on 16 vCPUs (AMD EPYC), summing to 60 s.", "BoltzTraP2, band interpolation and Boltzmann transport, 4 runs (4 atoms): from 9 s (4 bands, 115 irreducible k-points) to 18 s (5 bands, 1,936 irreducible k-points) on 4 vCPUs (AMD EPYC), summing to 49 s.", "Together these used 20 vCPU-minutes."]}}